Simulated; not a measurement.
{"formula": "MnAuSe2", "space_group": "R-3m", "property": "plasma frequency and Fermi velocity", "method": {"name": "r²SCAN", "program": "The DFT code and BoltzTraP2 26.3.1", "known_error": "In our tests on 28 metals, its plasma frequencies missed the measured ones by 13% in the median and were mostly too high, most of all in the magnets Fe and FeSn, at 1.7 and 2.6 times the measured."}, "notes": ["BoltzTraP2 interpolated the bands from 786 irreducible k-points. The sums over the Fermi surface are at 300 K, without spin–orbit coupling. The plasma frequency is Drude's, unscreened. All electrons are taken to have one mean free path λ, which isn't calculated. Correlations that make electrons heavier are left out.", "These are the figures of the magnetic order that is given, and can change much with that order.", "The remaining notes are on the crystal's structure and ground state.", "Without a U, r²SCAN can turn an insulating sulfide or selenide with moments into a metal, as r²SCAN did GaV₄S₈ in our tests, though most such metals had no gap in HSE06 either.", "r²SCAN can give a metal moments that are too large, or that the real one lacks, and can choose the wrong order."], "caution": "The crystal's structure or ground state is in some doubt; see the notes after the results.", "values": {"plasma_frequency_eV": 2.39, "rms_fermi_velocity_1e5_m_per_s": 4.49, "resistivity_times_mean_free_path_1e-16_ohm_m2": 40.3, "lowest_plasma_frequency_eV": 0.21, "highest_plasma_frequency_eV": 2.93, "resistivity_times_mean_free_path_along_best_axis_1e-16_ohm_m2": 27.0, "resistivity_times_mean_free_path_along_worst_axis_1e-16_ohm_m2": null}, "structure": {"cell": {"a": 3.77, "c": 22.693}, "sites": [["Mn", "3a", 0, 0, 0], ["Au", "3b", 0, 0, 0.5], ["Se", "6c", 0, 0, 0.3939]], "relaxed_in": "r²SCAN", "starting_structure": "a calculated one from the Open Quantum Materials Database"}, "ground_state": {"method": "r²SCAN", "program": "dft", "energy_above_hull_meV_per_atom": 54, "magnetic_order": "antiferromagnetic"}, "notes_on_the_results": {"notes": ["The plasma frequency is 2.93 eV in the ab plane and 0.21 along c, with a root mean square of 2.39. On their own k-mesh, these sums have 0.25 states per eV and atom at the Fermi level.", "The resistivity times λ is 27.0 × 10⁻¹⁶ Ω m² in the ab plane and 3200 along c, with a harmonic mean of 40.3. A product of over 999 isn't given as a value, since it is only rough, and the k-mesh's noise can make it far too low.", "The remaining notes are on the crystal's structure and ground state.", "The Mn ions lie on a symmetry axis and, by a rough count from the net moment, may have their d level partly filled, and no run started from a Jahn–Teller distortion that alternates from ion to ion. So r²SCAN could have missed a gap that needs such a distortion, or an order of the orbitals or charges."]}, "run_times": {"this_property": ["r²SCAN single point with band energies, 8 runs (8 atoms, 1,568 k-points, spin-polarised): from 23 s (bands at 44 k-points) to 45 s (bands at 320 k-points) on 16 vCPUs (AMD EPYC), summing to 4.8 min.", "BoltzTraP2, band interpolation and Boltzmann transport, 4 runs (8 atoms): from 3 s (8 bands, 299 irreducible k-points) to 9 s (12 bands, 786 irreducible k-points) on 4 vCPUs (AMD EPYC), summing to 21 s.", "Together these used 79 vCPU-minutes."]}}